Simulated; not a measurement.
{"material": "amorphous SiO₂/largely crystalline HfO₂ with an oxide layer of 75% Ga and 25% Sm", "family": "dipole layers between amorphous silica and largely crystalline hafnia", "design": {"dopant": "Ga", "codopant": "Sm", "share": 25}, "added_cations_1e14_per_cm2": {"Ga": 5.44, "Sm": 1.81}, "method": "Learned potentials made this structure. NEP89 quenched the two films, and PET-MAD relaxed them, and then, with every mass set to 25 u, melted the middle of the stack at 5000 K, held it at 3200 K for 4.5 ps, cooled it to 1400 K in 9 ps and then to 100 K, and relaxed it. r²SCAN in our DFT code at 500 eV (PAW, Γ point, dipole correction) then relaxed it for up to 12 steps, towards 0.12 eV/Å. Atoms tagged 0 stayed where the potentials put them, and those tagged 2 moved as one body. The undoped stacks' and crystalline oxides' values were calculated beforehand in our DFT code, with the same PAW files. A threshold shift is the vacuum step of a blank, which is the same stack with a layer of HfO₂, less this stack's. The learned potential is poor for open 4f shells, so it melted Y in place of Sm, and only the DFT relaxation tells the two apart. There Sm is trivalent, with its 4f electrons held in the core, so their levels are left out of the gap.", "check_against_measurements": "This method missed its check: for six elements, differences between mean shifts were 0.32 V off, where 0.25 was allowed and predicting no change gives 0.44. That supports a large change's direction, and not its size. The other quantities are unchecked. No measured shift was compared for Ga. No measured shift was compared for Sm.", "limits": "There is no silicon channel, gate metal or fixed charge, and the layer was put at the interface by hand. The potentials have no explicit long-range electrostatics. PET-MAD's energies favour large dipoles more than r²SCAN's do, so it probably exaggerates differences between layers. The slab's free faces can set its gap. The melt's height is fixed by an assumed volume for each oxide, which the added thickness mostly repeats.", "note": "This is one small glass. Its step scatters from glass to glass by 0.6 to 1.2 V, depending on the layer, so only the mean of many is a prediction. A state's shares are as our DFT code divides it among the atoms, and another division would give other shares.", "caution": "Some of these results are doubtful; see the notes after them.", "zero_of_the_shifts": "The blank only adds HfO₂ to HfO₂, which should shift nothing, yet its vacuum step lies 0.26 ± 0.05 V from that of the stack with no layer, for an unknown cause. So the zero of these shifts is unsure by about that much, and those from the blank were mostly more negative than the measured ones. This layer's mean shift is negative from the blank and positive from the stack with no layer, so the calculation doesn't show which way it moves a threshold.", "threshold_shift_of_all_cells_V": {"mean": -0.118, "standard_error": 0.086, "cells": 127, "mean_from_the_stack_with_no_layer": 0.145}, "r2SCAN": {"vacuum_step_hafnia_less_silica_eV": -2.096, "slab_gap_eV": 3.568, "highest_filled_state_shares": {"Si": 0.04, "O": 0.96, "Hf": 0.0, "Ga": 0.0, "Sm": 0.01}, "lowest_empty_state_shares": {"Si": 0.01, "O": 0.44, "Hf": 0.5, "Ga": 0.04, "Sm": 0.01}, "threshold_shift_V": 1.134, "largest_force_left_eV_per_angstrom": 1.043, "dopants": {"Ga": {"effective_coordination_number": 4.01, "oxygen_bond_angstrom": 1.86, "share_of_its_oxygens_on_Si": 0.55, "share_of_its_oxygens_on_Hf": 0.5}, "Sm": {"effective_coordination_number": 5.63, "oxygen_bond_angstrom": 2.325, "share_of_its_oxygens_on_Si": 0.67, "share_of_its_oxygens_on_Hf": 0.42}}, "Si_O_Si_bridges": 39, "oxygens_on_one_Si": 19, "O_O_bonds": 0}, "structure_from_the_learned_potentials": {"cell_angstrom": [10.5, 10.5, 28.0], "elements": "Si O Si O O Si Si O Si O O O O Si O Si O O O O Si O Si O O Si Si Si O O O O Si O O Si O O O Si O O O Si O Si O O O O O O O Si Si O O O O O O O Si Si Si O Si O O Si O O Hf Hf Hf Hf Hf O O O Hf Hf O Hf Hf O O O O O O Hf O O O O O O Hf Hf O Hf O O O O O O Hf O O O Hf O Hf O Hf Hf O O O O O Hf O Hf O O O O O Hf Hf O Hf Hf O O O O O O O O Ga Ga O O O Ga O Ga O O O O Ga O O O Sm Ga Sm O", "tags": "11110010100100000000010111100001010100101010001010110011000111111111001122212222211122112112121211111212111212122212112122121212122112212111212211111111111111111111", "positions_angstrom": [[7.259, 4.807, 8.863], [2.693, 3.928, 9.981], [3.62, 8.222, 10.427], [0.386, 9.309, 12.628], [0.617, 8.298, 5.493], [5.634, 7.336, 8.174], [6.12, 3.553, 11.441], [6.863, 6.361, 8.623], [9.888, 10.281, 13.374], [8.092, 10.269, 7.57], [0.619, 5.64, 5.629], [4.192, 9.105, 11.767], [3.835, 1.949, 5.003], [0.667, 4.243, 6.459], [4.625, 6.351, 7.348], [8.202, 0.136, 5.975], [4.425, 3.103, 7.244], [7.179, 9.641, 5.163], [0.771, 4.534, 8.057], [8.822, 2.155, 8.204], [4.677, 1.736, 8.083], [6.199, 3.984, 9.859], [8.435, 2.931, 6.837], [2.578, 8.921, 9.337], [4.432, 3.408, 11.866], [4.298, 9.029, 13.389], [3.328, 2.656, 10.765], [1.352, 7.004, 6.089], [7.817, 1.752, 5.852], [5.42, 7.312, 5.002], [9.778, 3.491, 6.137], [10.5, 8.363, 9.639], [3.579, 0.453, 5.646], [8.569, 2.876, 11.222], [2.006, 3.444, 6.026], [7.959, 1.442, 11.459], [9.753, 10.49, 5.495], [1.272, 7.04, 7.723], [0.917, 6.239, 13.356], [5.799, 8.831, 5.568], [6.437, 1.962, 11.81], [2.869, 7.014, 5.541], [4.944, 7.865, 9.547], [7.788, 0.97, 8.618], [6.238, 1.427, 8.407], [0.658, 9.84, 5.991], [8.647, 4.852, 9.661], [2.009, 0.063, 5.436], [0.246, 3.103, 10.194], [0.725, 9.852, 7.6], [7.978, 0.508, 10.144], [8.193, 3.537, 14.874], [3.978, 0.544, 7.224], [3.627, 3.347, 5.849], [10.226, 5.153, 13.669], [2.391, 1.748, 11.698], [5.976, 8.555, 7.161], [4.214, 4.76, 5.25], [7.401, 4.099, 7.36], [0.354, 3.937, 14.526], [9.068, 6.022, 14.402], [4.044, 1.806, 9.597], [9.572, 4.108, 10.785], [1.172, 4.293, 9.587], [6.932, 2.549, 15.438], [3.806, 7.616, 14.124], [1.138, 8.548, 8.563], [9.534, 4.77, 12.297], [4.566, 9.791, 5.085], [4.319, 6.324, 5.745], [2.77, 7.088, 11.156], [0.463, 5.447, 10.457], [6.742, 4.408, 21.467], [9.33, 2.655, 22.565], [4.079, 9.657, 22.558], [2.433, 8.09, 17.491], [9.332, 9.654, 22.563], [8.183, 0.908, 22.991], [5.333, 6.156, 20.982], [2.611, 6.157, 21.178], [1.496, 4.408, 21.469], [4.886, 6.122, 18.805], [5.75, 10.138, 16.953], [10.142, 2.494, 18.889], [9.329, 6.154, 22.564], [5.373, 4.41, 22.942], [9.216, 7.886, 19.146], [1.241, 4.248, 19.186], [0.123, 7.91, 22.931], [1.303, 7.629, 19.192], [5.931, 1.257, 15.032], [1.496, 7.908, 21.461], [1.248, 1.118, 19.349], [8.181, 4.408, 22.993], [3.917, 1.17, 19.236], [0.122, 4.403, 22.939], [6.673, 4.735, 12.356], [8.227, 1.294, 15.607], [4.159, 0.655, 15.832], [10.063, 2.453, 15.558], [6.436, 0.86, 19.345], [6.745, 7.903, 21.463], [3.251, 10.159, 14.051], [2.608, 2.66, 21.181], [6.608, 6.208, 17.716], [6.55, 6.414, 14.939], [1.515, 7.044, 15.947], [0.084, 2.65, 20.983], [5.491, 2.542, 18.771], [7.863, 6.154, 21.171], [6.362, 8.177, 19.332], [5.33, 2.666, 20.982], [6.746, 0.908, 21.463], [2.608, 9.658, 21.17], [10.243, 9.63, 18.895], [5.372, 0.909, 22.93], [2.58, 2.565, 18.465], [4.95, 9.836, 18.869], [8.182, 7.9, 22.991], [6.524, 4.278, 19.339], [7.858, 2.659, 21.177], [2.932, 7.911, 22.988], [6.664, 3.01, 17.054], [4.079, 2.659, 22.568], [4.02, 6.642, 16.938], [1.493, 0.907, 21.464], [3.892, 7.964, 19.016], [2.932, 0.906, 22.989], [9.305, 6.081, 17.301], [0.081, 9.659, 20.978], [5.373, 7.908, 22.934], [7.166, 10.012, 15.396], [7.875, 4.583, 17.794], [2.932, 4.411, 22.998], [4.081, 6.158, 22.567], [10.451, 5.995, 18.959], [5.332, 9.653, 20.975], [9.204, 0.761, 18.73], [3.991, 4.176, 18.796], [5.734, 9.325, 14.093], [0.088, 6.153, 20.984], [3.591, 5.118, 14.542], [0.122, 0.903, 22.937], [7.855, 9.655, 21.181], [4.848, 6.353, 15.309], [7.65, 7.728, 18.144], [9.03, 9.439, 14.488], [3.298, 9.848, 17.19], [9.145, 4.432, 19.357], [2.342, 6.457, 14.417], [4.026, 2.217, 17.039], [2.152, 1.056, 13.337], [5.848, 3.655, 14.672], [3.181, 2.122, 14.474], [0.385, 0.969, 14.101], [1.019, 2.321, 17.114], [4.209, 3.508, 13.896], [0.556, 9.121, 17.177], [8.045, 8.689, 16.676], [9.252, 3.213, 17.21], [0.682, 7.437, 11.37], [7.324, 5.041, 14.038], [9.816, 7.712, 15.704], [8.694, 0.606, 12.627]]}, "structure_after_r2SCAN": {"cell_angstrom": [10.5, 10.5, 28.0], "elements": "Si O Si O O Si Si O Si O O O O Si O Si O O O O Si O Si O O Si Si Si O O O O Si O O Si O O O Si O O O Si O Si O O O O O O O Si Si O O O O O O O Si Si Si O Si O O Si O O Hf Hf Hf Hf Hf O O O Hf Hf O Hf Hf O O O O O O Hf O O O O O O Hf Hf O Hf O O O O O O Hf O O O Hf O Hf O Hf Hf O O O O O Hf O Hf O O O O O Hf Hf O Hf Hf O O O O O O O O Ga Ga O O O Ga O Ga O O O O Ga O O O Sm Ga Sm O", "tags": "11110010100100000000010111100001010100101010001010110011000111111111001122212222211122112112121211111212111212122212112122121212122112212111212211111111111111111111", "positions_angstrom": [[7.226, 4.805, 8.844], [2.635, 3.882, 9.934], [3.577, 8.062, 10.451], [0.57, 9.746, 12.538], [0.617, 8.298, 5.493], [5.634, 7.336, 8.174], [6.005, 3.535, 11.331], [6.863, 6.361, 8.623], [9.784, 10.416, 13.311], [8.092, 10.269, 7.57], [0.619, 5.64, 5.629], [4.038, 8.999, 11.773], [3.835, 1.949, 5.003], [0.667, 4.243, 6.459], [4.625, 6.351, 7.348], [8.202, 0.136, 5.975], [4.425, 3.103, 7.244], [7.179, 9.641, 5.163], [0.771, 4.534, 8.057], [8.822, 2.155, 8.204], [4.677, 1.736, 8.083], [6.105, 3.977, 9.758], [8.435, 2.931, 6.837], [2.321, 8.756, 9.576], [4.326, 3.368, 11.794], [4.073, 8.911, 13.39], [3.237, 2.6, 10.705], [1.352, 7.004, 6.089], [7.817, 1.752, 5.852], [5.42, 7.312, 5.002], [9.778, 3.491, 6.137], [10.256, 8.289, 9.502], [3.579, 0.453, 5.646], [8.372, 2.835, 10.93], [2.006, 3.444, 6.026], [7.82, 1.428, 11.37], [9.753, 10.49, 5.495], [1.272, 7.04, 7.723], [0.623, 6.419, 13.38], [5.799, 8.831, 5.568], [6.312, 1.946, 11.735], [2.869, 7.014, 5.541], [4.878, 7.902, 9.499], [7.788, 0.97, 8.618], [6.238, 1.427, 8.407], [0.658, 9.84, 5.991], [8.605, 4.905, 9.664], [2.009, 0.063, 5.436], [0.185, 3.08, 10.12], [0.725, 9.852, 7.6], [7.915, 0.414, 10.123], [8.005, 3.564, 14.79], [3.978, 0.544, 7.224], [3.627, 3.347, 5.849], [10.037, 5.18, 13.6], [2.282, 1.695, 11.612], [5.976, 8.555, 7.161], [4.214, 4.76, 5.25], [7.401, 4.099, 7.36], [0.213, 4.179, 14.684], [8.776, 6.05, 14.104], [4.014, 1.762, 9.577], [9.492, 4.028, 10.715], [1.123, 4.303, 9.593], [6.754, 2.521, 15.291], [3.534, 7.522, 14.116], [0.994, 8.507, 8.539], [9.587, 4.367, 12.317], [4.566, 9.791, 5.085], [4.319, 6.324, 5.745], [2.857, 6.834, 11.157], [0.429, 5.442, 10.499], [6.476, 4.374, 21.303], [9.063, 2.62, 22.402], [3.813, 9.623, 22.395], [2.258, 8.03, 17.399], [9.066, 9.62, 22.399], [7.916, 0.874, 22.827], [5.067, 6.121, 20.819], [2.345, 6.123, 21.014], [1.229, 4.374, 21.306], [4.67, 6.032, 18.657], [5.616, 10.156, 16.831], [9.896, 2.445, 18.758], [9.062, 6.119, 22.401], [5.107, 4.376, 22.778], [8.995, 7.844, 18.952], [0.99, 4.218, 19.051], [-0.143, 7.876, 22.768], [1.066, 7.611, 19.068], [5.756, 1.227, 14.879], [1.23, 7.874, 21.298], [1.001, 1.064, 19.192], [7.915, 4.374, 22.83], [3.682, 1.119, 19.066], [-0.144, 4.369, 22.776], [6.607, 4.729, 12.188], [8.051, 1.295, 15.459], [3.991, 0.579, 15.658], [9.874, 2.546, 15.456], [6.2, 0.838, 19.198], [6.478, 7.868, 21.3], [3.001, 10.036, 13.986], [2.342, 2.626, 21.018], [6.394, 6.198, 17.578], [6.313, 6.352, 14.832], [1.325, 6.837, 16.002], [-0.182, 2.616, 20.82], [5.256, 2.489, 18.591], [7.597, 6.119, 21.008], [6.163, 8.183, 19.172], [5.064, 2.632, 20.819], [6.48, 0.873, 21.3], [2.342, 9.624, 21.007], [10.033, 9.591, 18.72], [5.106, 0.875, 22.767], [2.354, 2.52, 18.304], [4.747, 9.788, 18.695], [7.916, 7.866, 22.827], [6.252, 4.256, 19.169], [7.592, 2.625, 21.013], [2.666, 7.877, 22.825], [6.422, 2.982, 16.891], [3.813, 2.625, 22.404], [3.813, 6.528, 16.832], [1.227, 0.873, 21.3], [3.684, 7.891, 18.899], [2.666, 0.872, 22.826], [9.07, 6.012, 17.121], [-0.185, 9.624, 20.814], [5.107, 7.874, 22.771], [7.018, 10.012, 15.279], [7.636, 4.557, 17.641], [2.666, 4.377, 22.835], [3.815, 6.124, 22.404], [10.222, 5.951, 18.783], [5.065, 9.619, 20.812], [8.976, 0.706, 18.57], [3.742, 4.117, 18.635], [5.48, 9.264, 14.109], [-0.178, 6.119, 20.821], [3.38, 4.986, 14.433], [-0.144, 0.868, 22.774], [7.589, 9.621, 21.018], [4.626, 6.242, 15.203], [7.425, 7.721, 17.965], [8.918, 9.42, 14.263], [3.182, 9.753, 17.043], [8.89, 4.44, 19.218], [2.103, 6.278, 14.438], [3.792, 2.143, 16.876], [1.917, 0.883, 13.172], [5.667, 3.599, 14.491], [3.009, 1.99, 14.307], [0.183, 1.105, 14.117], [0.776, 2.326, 16.994], [4.022, 3.387, 13.752], [0.44, 9.122, 17.034], [7.881, 8.699, 16.519], [8.979, 3.141, 17.128], [0.747, 7.569, 11.273], [7.094, 5.016, 13.901], [9.683, 7.66, 15.533], [8.588, 0.717, 12.577]]}, "notes_on_the_results": {"known_limit": "Where our DFT code holds a lanthanide's 4f shell in the core, it uses pslibrary's PAW files with an added f projector. That projector was set by agreement with VASP, so a repeat in VASP isn't wholly independent. "}, "run_times": ["melt and quench of 2 cells with the learned potential PET-MAD, 64 runs (164 atoms): 2,119 to 5,181 s each on 4 vCPUs (AMD EPYC, Intel Xeon).", "r²SCAN relaxation in our DFT code, 128 runs (164 atoms): 123 to 855 s each on 16 vCPUs (AMD EPYC, Intel Xeon).", "HSE06 single point in our DFT code, 4 runs (164 atoms): 440 to 937 s each on 16 vCPUs (AMD EPYC, Intel Xeon)."]}